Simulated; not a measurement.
{"formula": "Nb3VIr4", "space_group": "P2/m", "property": "plasma frequency and Fermi velocity", "method": {"name": "r²SCAN", "program": "The DFT code and BoltzTraP2 26.3.1", "known_error": "In our tests on 28 metals, its plasma frequencies missed the measured ones by 13% in the median and were mostly too high, most of all in the magnets Fe and FeSn, at 1.7 and 2.6 times the measured."}, "notes": ["BoltzTraP2 interpolated the bands from 8996 irreducible k-points. The sums over the Fermi surface are at 300 K, without spin–orbit coupling. The plasma frequency is Drude's, unscreened. All electrons are taken to have one mean free path λ, which isn't calculated. Correlations that make electrons heavier are left out.", "These are the figures of the magnetic order that is given, and can change much with that order.", "The remaining notes are on the crystal's structure and ground state.", "r²SCAN can give a metal moments that are too large, or that the real one lacks, and can choose the wrong order."], "caution": "The crystal's structure or ground state is in some doubt; see the notes after the results.", "values": {"plasma_frequency_eV": 6.1, "rms_fermi_velocity_1e5_m_per_s": 5.57, "resistivity_times_mean_free_path_1e-16_ohm_m2": 8.16, "lowest_plasma_frequency_eV": 5.22, "highest_plasma_frequency_eV": 6.75, "resistivity_times_mean_free_path_along_best_axis_1e-16_ohm_m2": 6.26, "resistivity_times_mean_free_path_along_worst_axis_1e-16_ohm_m2": 11.4, "spin_polarisation_of_current_percent": -3}, "structure": {"cell": {"a": 4.763, "b": 2.839, "c": 9.333, "beta": 102.73}, "sites": [["Nb", "1a", 0, 0, 0], ["Nb", "2m", 0.2533, 0, 0.7471], ["V", "1g", 0.5, 0, 0.5], ["Ir", "1e", 0.5, 0.5, 0], ["Ir", "1f", 0, 0.5, 0.5], ["Ir", "2n", 0.2581, 0.5, 0.259]], "relaxed_in": "r²SCAN", "starting_structure": "a calculated one from the Alexandria database"}, "ground_state": {"method": "r²SCAN", "program": "dft", "energy_above_hull_meV_per_atom": 40, "magnetic_order": "ferromagnetic", "kind_of_order_is_decided_in_this_method": false}, "notes_on_the_results": {"notes": ["The plasma frequency is 6.75 eV along b, 6.22 at 10° from the normal to the bc plane and 5.22 at 10° from c, with a root mean square of 6.10.", "The resistivity times λ is 6.26 × 10⁻¹⁶ Ω m² along b, 8.33 at 4° from the normal to the bc plane and 11.4 at 4° from c, with a harmonic mean of 8.16.", "The mean plasma frequency is 4.24 eV for the majority spin and 4.38 eV for the minority spin, which add in squares. In these sums the two spins have 0.37 and 0.33 states per eV and atom, with root-mean-square velocities of 5.34 and 5.81 × 10⁵ m/s. With one relaxation time, the current's spin polarisation is 3%, in favour of the minority spin.", "The remaining notes are on the crystal's structure and ground state.", "The magnetic order is undecided, since the lowest states are too close to rank with confidence."]}, "run_times": {"this_property": ["r²SCAN single point with band energies, 28 runs (8 atoms, 864 k-points, spin-polarised): from 30 s (bands at 170 k-points) to 51 s (bands at 642 k-points) on 16 vCPUs (AMD EPYC), summing to 18 min.", "BoltzTraP2, band interpolation and Boltzmann transport, 3 runs (8 atoms, 21 bands): from 17 s (170 irreducible k-points) to 35 s (1,170 irreducible k-points) on 4 vCPUs (AMD EPYC), summing to 76 s.", "BoltzTraP2, band interpolation and Boltzmann transport, 2 runs (8 atoms): 50 s (21 bands, 3,252 irreducible k-points) and 4.4 min (22 bands, 8,996 irreducible k-points) on 32 vCPUs (AMD EPYC).", "Together these used 7.7 vCPU-hours."]}}